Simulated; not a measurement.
{"formula": "YBO3", "space_group": "Ama2", "property": "Bader charges", "method": {"name": "r²SCAN, with Bader's analysis of the density", "program": "our DFT code", "known_error": "In our tests on over 100 crystals, our DFT code's and VASP's mean charges of an element differed by 0.01 e in the median, and by about 0.3 e at most, in perchlorates, where our DFT code's match a calculation with all the electrons."}, "notes": ["A Bader charge is not an oxidation state: in a salt it's usually smaller, and in an alloy it also counts how the atoms share the space.", "Our own script averages the atoms' charges, and gives any maximum of the density on a bond between two like atoms of a non-metal or metalloid to those atoms.", "The remaining notes are on the crystal's structure and ground state.", "The gap in r²SCAN is typically 20 to 30% too narrow, by our tests."], "structure": {"cell": {"a": 8.481, "b": 6.446, "c": 4.325}, "sites": [["Y", "4a", 0, 0, 0], ["B", "4b", 0.25, 0.1377, 0.4349], ["O", "4b", 0.25, 0.0743, 0.1334], ["O", "8c", 0.104, 0.1703, 0.5681]], "relaxed_in": "r²SCAN", "starting_structure": "a calculated one from the Materials Project"}, "values": {"mean_charges_e": {"Y": 2.32, "B": 2.41, "O": -1.57}, "mean_basin_volumes_Å3": {"Y": 12.5, "B": 1.6, "O": 15.0}}, "ground_state": {"method": "r²SCAN", "program": "our DFT code", "energy_above_hull_meV_per_atom": 86, "magnetic_order": "none"}, "notes_on_the_results": {"notes": ["The remaining notes are on the crystal's structure and ground state.", "The crystal lies 86 meV per atom above another structure of this formula, one from the Materials Project in space group Cmcm."]}, "run_times": {"this_property": ["Our DFT code, r²SCAN single point with Bader charges (10 atoms, 288 k-points): 26 s on 4 vCPUs (Intel Xeon)."]}}